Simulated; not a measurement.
{"material": "amorphous SiO₂/largely crystalline HfO₂ with an oxide layer of 75% Zr and 25% B", "family": "dipole layers between amorphous silica and largely crystalline hafnia", "design": {"dopant": "B", "codopant": "Zr", "share": 75}, "added_cations_1e14_per_cm2": {"B": 1.81, "Zr": 5.44}, "method": "Learned potentials made this structure. NEP89 quenched the two films, and PET-MAD relaxed them, and then, with every mass set to 25 u, melted the middle of the stack at 5000 K, held it at 3200 K for 4.5 ps, cooled it to 1400 K in 9 ps and then to 100 K, and relaxed it. r²SCAN at 500 eV (PAW, Γ point, dipole correction) then relaxed it for up to 12 steps, towards 0.12 eV/Å. Atoms tagged 0 stayed where the potentials put them, and those tagged 2 moved as one body. The undoped stacks' and crystalline oxides' values were calculated beforehand in the DFT code, with the same PAW files. A threshold shift is the vacuum step of a blank, which is the same stack with a layer of HfO₂, less this stack's.", "check_against_measurements": "This method missed its check: for six elements, differences between mean shifts were 0.32 V off, where 0.25 was allowed and predicting no change gives 0.44. That supports a large change's direction, and not its size. The other quantities are unchecked. No measured shift was compared for B. No measured shift was compared for Zr.", "limits": "There is no silicon channel, gate metal or fixed charge, and the layer was put at the interface by hand. The potentials have no explicit long-range electrostatics. PET-MAD's energies favour large dipoles more than r²SCAN's do, so it probably exaggerates differences between layers. The slab's free faces can set its gap. The melt's height is fixed by an assumed volume for each oxide, which the added thickness mostly repeats.", "note": "This is one small glass. Its step scatters from glass to glass by 0.6 to 1.2 V, depending on the layer, so only the mean of many is a prediction. A state's shares are as the DFT code divides it among the atoms, and another division would give other shares.", "zero_of_the_shifts": "The blank only adds HfO₂ to HfO₂, which should shift nothing, yet its vacuum step lies 0.26 ± 0.05 V from that of the stack with no layer, for an unknown cause. So the zero of these shifts is unsure by about that much, and those from the blank were mostly more negative than the measured ones. This layer's mean shift is negative from the blank and positive from the stack with no layer, so the calculation doesn't show which way it moves a threshold.", "threshold_shift_of_all_cells_V": {"mean": -0.106, "standard_error": 0.074, "cells": 128, "mean_from_the_stack_with_no_layer": 0.158}, "r2SCAN": {"vacuum_step_hafnia_less_silica_eV": -0.892, "slab_gap_eV": 3.95, "highest_filled_state_shares": {"O": 0.94, "Si": 0.0, "Hf": 0.06, "Zr": 0.0, "B": 0.0}, "lowest_empty_state_shares": {"O": 0.34, "Si": 0.01, "Hf": 0.15, "Zr": 0.5, "B": 0.0}, "threshold_shift_V": -0.735, "largest_force_left_eV_per_angstrom": 0.069, "dopants": {"B": {"effective_coordination_number": 3.48, "oxygen_bond_angstrom": 1.421, "share_of_its_oxygens_on_Si": 0.43, "share_of_its_oxygens_on_Hf": 0.57}, "Zr": {"effective_coordination_number": 5.19, "oxygen_bond_angstrom": 2.08, "share_of_its_oxygens_on_Si": 0.44, "share_of_its_oxygens_on_Hf": 0.56}}, "Si_O_Si_bridges": 41, "oxygens_on_one_Si": 14, "O_O_bonds": 0}, "structure_from_the_learned_potentials": {"cell_angstrom": [10.5, 10.5, 29.0], "elements": "O O O Si O Si Si Si O O O O O O Si O Si Si O O O O O O Si O Si O O Si Si Si O Si O O O Si Si O O O O O O O O Si O O O Si O Si O O O O O O Si O Si O Si O Si O Si O Si O O O O O O O Hf O O O O O O Hf Hf Hf O Hf O Hf O O Hf O O O O O O O O O O Hf O O Hf O O O O Hf O Hf Hf O O O O Hf O Hf O O Hf O O O Hf Hf O O Hf Hf Hf Hf O Hf Hf O O Hf Zr O O O O O O O O Zr Zr O O Zr O B O B Zr O O O Zr", "tags": "10100011111111100111100011000101010111110011101110101110000000100111000011211211212212221111122212121121122211221111222221211221111121222221222111111111111111111111111", "positions_angstrom": [[5.521, 7.613, 11.56], [4.009, 0.845, 5.724], [0.91, 1.452, 12.649], [4.506, 9.771, 5.839], [3.148, 3.468, 6.192], [2.521, 4.906, 6.788], [3.178, 4.852, 9.752], [9.092, 2.954, 9.243], [5.638, 0.038, 12.339], [9.61, 5.301, 11.201], [9.116, 2.712, 12.97], [0.803, 9.402, 11.907], [1.716, 5.129, 10.425], [7.237, 4.625, 12.328], [4.656, 4.511, 15.516], [4.399, 2.02, 8.084], [7.486, 9.611, 6.031], [4.258, 2.04, 9.682], [1.359, 2.342, 14.944], [3.751, 0.613, 10.34], [9.009, 9.028, 13.23], [7.993, 0.663, 5.889], [10.472, 0.589, 6.274], [8.596, 8.468, 5.616], [5.338, 0.344, 10.811], [7.169, 6.05, 10.236], [9.773, 7.464, 6.172], [3.448, 8.718, 5.128], [9.188, 4.302, 8.302], [1.852, 1.102, 13.985], [3.411, 1.947, 6.787], [8.037, 4.912, 10.946], [0.634, 7.739, 5.283], [10.057, 1.816, 11.845], [2.069, 1.305, 7.445], [3.253, 8.294, 11.451], [1.056, 6.902, 12.135], [9.662, 9.442, 11.801], [0.685, 5.393, 11.683], [7.903, 3.473, 10.2], [2.666, 6.396, 6.08], [0.243, 10.16, 8.67], [9.372, 8.644, 10.366], [3.381, 3.295, 10.114], [0.934, 4.534, 13.049], [9.349, 5.873, 6.099], [5.97, 9.772, 9.792], [1.658, 8.161, 11.319], [1.317, 7.985, 9.737], [8.902, 1.745, 8.168], [5.746, 1.888, 10.365], [9.834, 4.478, 6.813], [4.43, 5.66, 10.378], [7.663, 3.515, 13.379], [10.234, 2.568, 10.398], [1.863, 9.152, 6.968], [10.144, 7.732, 7.749], [6.03, 9.548, 5.258], [9.42, 3.087, 6.008], [0.948, 4.583, 6.962], [9.185, 1.55, 6.567], [3.348, 5.159, 8.145], [5.678, 6.684, 10.224], [7.209, 9.273, 7.594], [2.166, 7.961, 5.854], [9.204, 0.485, 11.552], [10.45, 8.607, 9.104], [10.236, 8.141, 15.852], [1.078, 0.036, 7.33], [4.611, 9.432, 7.437], [5.838, 8.989, 8.392], [5.655, 7.423, 8.78], [8.793, 3.186, 16.782], [6.475, 9.784, 14.926], [1.683, 4.279, 23.82], [3.442, 1.135, 13.73], [8.769, 6.034, 17.479], [4.122, 0.77, 23.869], [9.881, 7.809, 17.985], [8.34, 3.709, 19.222], [1.718, 2.533, 21.863], [9.241, 0.904, 15.522], [1.682, 0.779, 23.816], [6.934, 7.774, 23.82], [0.601, 0.66, 20.254], [5.559, 4.273, 22.346], [0.311, 4.276, 22.344], [8.227, 6.022, 23.444], [2.79, 4.053, 19.45], [4.678, 0.517, 18.396], [8.236, 0.812, 19.601], [1.749, 5.908, 19.792], [4.988, 1.329, 16.33], [4.124, 4.272, 23.87], [5.559, 0.772, 22.347], [9.372, 0.775, 23.872], [6.092, 9.485, 18.108], [1.72, 9.524, 21.862], [8.735, 8.137, 19.538], [9.375, 4.274, 23.87], [5.535, 5.838, 15.095], [0.905, 7.818, 20.154], [9.69, 2.527, 22.054], [0.403, 4.29, 20.118], [2.075, 6.732, 15.056], [8.226, 9.522, 23.445], [9.696, 9.527, 22.056], [4.442, 2.522, 22.057], [7.342, 9.45, 19.785], [0.185, 2.357, 18.207], [6.969, 6.025, 21.861], [9.694, 6.025, 22.051], [3.681, 9.301, 19.112], [4.509, 4.667, 18.616], [4.011, 8.337, 16.483], [9.89, 4.352, 18.12], [8.224, 2.524, 23.447], [4.444, 9.521, 22.054], [6.97, 9.519, 21.863], [6.934, 4.276, 23.817], [1.684, 7.773, 23.814], [1.762, 8.517, 15.833], [1.72, 6.021, 21.858], [7.34, 5.518, 16.231], [8.82, 9.652, 17.381], [4.444, 6.022, 22.054], [0.308, 0.778, 22.347], [5.656, 0.771, 20.137], [2.797, 1.081, 18.946], [5.661, 4.185, 20.214], [1.798, 9.624, 19.675], [1.524, 2.43, 19.707], [9.376, 7.772, 23.866], [3.558, 6.471, 19.127], [0.311, 7.773, 22.342], [5.562, 7.771, 22.347], [2.975, 6.021, 23.442], [2.974, 2.524, 23.445], [4.124, 7.771, 23.87], [6.862, 2.581, 19.727], [2.975, 9.521, 23.444], [6.968, 2.522, 21.864], [6.931, 0.773, 23.817], [4.952, 7.806, 18.483], [5.359, 0.892, 14.135], [0.376, 4.399, 16.088], [6.569, 2.423, 13.77], [3.567, 4.714, 16.702], [7.451, 7.461, 15.592], [3.766, 4.041, 14.288], [4.373, 8.231, 13.529], [8.236, 4.362, 14.656], [5.87, 7.963, 20.213], [9.868, 2.869, 15.123], [1.913, 4.788, 14.834], [1.596, 10.144, 14.724], [5.878, 6.061, 17.743], [8.634, 9.31, 15.214], [0.622, 6.103, 18.188], [5.762, 2.353, 16.982], [5.925, 3.642, 16.223], [4.382, 8.052, 12.18], [5.446, 7.99, 15.132], [5.043, 2.682, 18.278], [1.188, 8.984, 17.805], [6.931, 1.738, 17.616], [8.926, 1.205, 17.695]]}, "structure_after_r2SCAN": {"cell_angstrom": [10.5, 10.5, 29.0], "elements": "O O O Si O Si Si Si O O O O O O Si O Si Si O O O O O O Si O Si O O Si Si Si O Si O O O Si Si O O O O O O O O Si O O O Si O Si O O O O O O Si O Si O Si O Si O Si O Si O O O O O O O Hf O O O O O O Hf Hf Hf O Hf O Hf O O Hf O O O O O O O O O O Hf O O Hf O O O O Hf O Hf Hf O O O O Hf O Hf O O Hf O O O Hf Hf O O Hf Hf Hf Hf O Hf Hf O O Hf Zr O O O O O O O O Zr Zr O O Zr O B O B Zr O O O Zr", "tags": "10100011111111100111100011000101010111110011101110101110000000100111000011211211212212221111122212121121122211221111222221211221111121222221222111111111111111111111111", "positions_angstrom": [[5.586, 7.542, 11.528], [4.009, 0.845, 5.724], [0.971, 1.476, 12.583], [4.506, 9.771, 5.839], [3.148, 3.468, 6.192], [2.521, 4.906, 6.788], [3.212, 4.837, 9.745], [9.132, 2.949, 9.226], [5.689, -0.039, 12.268], [9.664, 5.318, 11.139], [9.188, 2.733, 12.827], [0.894, 9.44, 11.783], [1.771, 5.188, 10.408], [7.286, 4.681, 12.267], [4.793, 4.488, 15.316], [4.399, 2.02, 8.084], [7.486, 9.611, 6.031], [4.222, 2.026, 9.678], [1.515, 2.329, 14.863], [3.748, 0.579, 10.31], [9.108, 9.024, 13.127], [7.993, 0.663, 5.889], [10.472, 0.589, 6.274], [8.596, 8.468, 5.616], [5.339, 0.343, 10.776], [7.233, 6.022, 10.12], [9.773, 7.464, 6.172], [3.448, 8.718, 5.128], [9.188, 4.302, 8.302], [1.976, 1.107, 13.872], [3.411, 1.947, 6.787], [8.098, 4.92, 10.887], [0.634, 7.739, 5.283], [10.138, 1.822, 11.746], [2.069, 1.305, 7.445], [3.32, 8.224, 11.354], [1.068, 6.943, 12.097], [9.748, 9.456, 11.715], [0.725, 5.426, 11.65], [7.965, 3.435, 10.221], [2.666, 6.396, 6.08], [0.243, 10.16, 8.67], [9.409, 8.612, 10.33], [3.319, 3.266, 10.094], [0.977, 4.534, 12.987], [9.349, 5.873, 6.099], [5.994, 9.789, 9.765], [1.719, 8.156, 11.244], [1.362, 7.97, 9.669], [8.902, 1.745, 8.168], [5.71, 1.905, 10.368], [9.834, 4.478, 6.813], [4.526, 5.561, 10.344], [7.745, 3.526, 13.261], [10.337, 2.578, 10.308], [1.863, 9.152, 6.968], [10.144, 7.732, 7.749], [6.03, 9.548, 5.258], [9.42, 3.087, 6.008], [0.948, 4.583, 6.962], [9.185, 1.55, 6.567], [3.348, 5.159, 8.145], [5.733, 6.63, 10.184], [7.209, 9.273, 7.594], [2.166, 7.961, 5.854], [9.286, 0.495, 11.451], [10.482, 8.599, 9.081], [10.362, 8.128, 15.692], [1.078, 0.036, 7.33], [4.611, 9.432, 7.437], [5.838, 8.989, 8.392], [5.655, 7.423, 8.78], [8.924, 3.152, 16.591], [6.579, 9.772, 14.79], [1.845, 4.225, 23.611], [3.55, 1.163, 13.556], [8.902, 6.011, 17.312], [4.284, 0.716, 23.661], [10.04, 7.765, 17.812], [8.476, 3.619, 19.003], [1.88, 2.478, 21.654], [9.368, 0.887, 15.339], [1.844, 0.725, 23.607], [7.097, 7.719, 23.612], [0.745, 0.616, 20.048], [5.722, 4.219, 22.138], [0.473, 4.222, 22.135], [8.39, 5.968, 23.235], [2.928, 3.998, 19.231], [4.81, 0.454, 18.194], [8.378, 0.775, 19.416], [1.886, 5.855, 19.591], [5.087, 1.298, 16.152], [4.287, 4.218, 23.662], [5.721, 0.717, 22.139], [9.534, 0.721, 23.663], [6.226, 9.421, 17.897], [1.882, 9.47, 21.653], [8.885, 8.1, 19.352], [9.537, 4.22, 23.661], [5.66, 5.824, 14.921], [1.042, 7.768, 19.949], [9.853, 2.473, 21.845], [0.546, 4.237, 19.904], [2.206, 6.696, 14.926], [8.388, 9.468, 23.237], [9.858, 9.473, 21.848], [4.605, 2.468, 21.848], [7.489, 9.411, 19.571], [0.332, 2.318, 17.991], [7.132, 5.97, 21.652], [9.856, 5.97, 21.842], [3.832, 9.259, 18.981], [4.646, 4.614, 18.424], [4.111, 8.351, 16.341], [10.027, 4.323, 17.926], [8.387, 2.47, 23.238], [4.606, 9.467, 21.845], [7.133, 9.464, 21.654], [7.096, 4.222, 23.608], [1.846, 7.719, 23.605], [1.893, 8.494, 15.66], [1.882, 5.967, 21.649], [7.464, 5.523, 16.074], [8.954, 9.638, 17.226], [4.607, 5.968, 21.845], [0.47, 0.723, 22.138], [5.797, 0.713, 19.926], [2.92, 1.02, 18.711], [5.804, 4.142, 20.006], [1.944, 9.581, 19.485], [1.666, 2.374, 19.485], [9.538, 7.718, 23.658], [3.699, 6.41, 18.956], [0.473, 7.719, 22.133], [5.725, 7.717, 22.138], [3.137, 5.967, 23.234], [3.136, 2.469, 23.236], [4.286, 7.717, 23.662], [6.992, 2.524, 19.533], [3.138, 9.466, 23.236], [7.13, 2.468, 21.655], [7.093, 0.718, 23.608], [5.073, 7.76, 18.326], [5.458, 0.894, 14.023], [0.491, 4.371, 15.949], [6.662, 2.418, 13.621], [3.695, 4.685, 16.503], [7.572, 7.449, 15.43], [3.895, 4.03, 14.09], [4.409, 8.228, 13.452], [8.343, 4.348, 14.532], [6.037, 7.908, 20.01], [10.003, 2.84, 14.948], [2.051, 4.758, 14.734], [1.74, 10.14, 14.577], [6.002, 6.036, 17.558], [8.735, 9.298, 15.098], [0.773, 6.069, 17.987], [5.882, 2.316, 16.81], [6.035, 3.613, 16.054], [4.437, 8.007, 12.112], [5.562, 7.988, 15.004], [5.167, 2.63, 18.092], [1.356, 8.93, 17.622], [7.049, 1.684, 17.41], [9.058, 1.201, 17.522]]}, "run_times": ["melt and quench of 2 cells with the learned potential PET-MAD, 64 runs (167 atoms): 2,121 to 6,222 s each on 4 vCPUs (AMD EPYC, Intel Xeon).", "r²SCAN relaxation, 128 runs (167 atoms): 126 to 1,137 s each on 16 vCPUs (AMD EPYC, Intel Xeon).", "HSE06 single point, 4 runs (167 atoms): 639 to 1,405 s each on 16 vCPUs (AMD EPYC, Intel Xeon)."]}